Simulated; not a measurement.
{"material": "amorphous SiO₂/largely crystalline HfO₂ with an oxide layer of 75% Sm and 25% Ta", "family": "dipole layers between amorphous silica and largely crystalline hafnia", "design": {"dopant": "Sm", "codopant": "Ta", "share": 25}, "added_cations_1e14_per_cm2": {"Sm": 5.44, "Ta": 1.81}, "method": "Learned potentials made this structure. NEP89 quenched the two films, and PET-MAD relaxed them, and then, with every mass set to 25 u, melted the middle of the stack at 5000 K, held it at 3200 K for 4.5 ps, cooled it to 1400 K in 9 ps and then to 100 K, and relaxed it. r²SCAN in our DFT code at 500 eV (PAW, Γ point, dipole correction) then relaxed it for up to 12 steps, towards 0.12 eV/Å. Atoms tagged 0 stayed where the potentials put them, and those tagged 2 moved as one body. The undoped stacks' and crystalline oxides' values were calculated beforehand in our DFT code, with the same PAW files. A threshold shift is the vacuum step of a blank, which is the same stack with a layer of HfO₂, less this stack's. The learned potential is poor for open 4f shells, so it melted Y in place of Sm, and only the DFT relaxation tells the two apart. There Sm is trivalent, with its 4f electrons held in the core, so their levels are left out of the gap.", "check_against_measurements": "This method missed its check: for six elements, differences between mean shifts were 0.32 V off, where 0.25 was allowed and predicting no change gives 0.44. That supports a large change's direction, and not its size. The other quantities are unchecked. No measured shift was compared for Sm.", "limits": "There is no silicon channel, gate metal or fixed charge, and the layer was put at the interface by hand. The potentials have no explicit long-range electrostatics. PET-MAD's energies favour large dipoles more than r²SCAN's do, so it probably exaggerates differences between layers. The slab's free faces can set its gap. The melt's height is fixed by an assumed volume for each oxide, which the added thickness mostly repeats.", "note": "This is one small glass. Its step scatters from glass to glass by 0.6 to 1.2 V, depending on the layer, so only the mean of many is a prediction. A state's shares are as our DFT code divides it among the atoms, and another division would give other shares.", "caution": "Some of these results are doubtful; see the notes after them.", "zero_of_the_shifts": "The blank only adds HfO₂ to HfO₂, which should shift nothing, yet its vacuum step lies 0.26 ± 0.05 V from that of the stack with no layer, for an unknown cause. So the zero of these shifts is unsure by about that much, and those from the blank were mostly more negative than the measured ones.", "threshold_shift_of_all_cells_V": {"mean": -0.351, "standard_error": 0.07, "cells": 128, "mean_from_the_stack_with_no_layer": -0.087}, "r2SCAN": {"vacuum_step_hafnia_less_silica_eV": -1.39, "slab_gap_eV": 4.483, "highest_filled_state_shares": {"Si": 0.03, "O": 0.95, "Hf": 0.0, "Sm": 0.02, "Ta": 0.0}, "lowest_empty_state_shares": {"Si": 0.01, "O": 0.38, "Hf": 0.16, "Sm": 0.04, "Ta": 0.4}, "threshold_shift_V": -0.476, "largest_force_left_eV_per_angstrom": 0.099, "dopants": {"Sm": {"effective_coordination_number": 5.23, "oxygen_bond_angstrom": 2.307, "share_of_its_oxygens_on_Si": 0.57, "share_of_its_oxygens_on_Hf": 0.43}, "Ta": {"effective_coordination_number": 4.57, "oxygen_bond_angstrom": 1.9, "share_of_its_oxygens_on_Si": 0.44, "share_of_its_oxygens_on_Hf": 0.11}}, "Si_O_Si_bridges": 40, "oxygens_on_one_Si": 16, "O_O_bonds": 0}, "structure_from_the_learned_potentials": {"cell_angstrom": [10.5, 10.5, 30.0], "elements": "Si O O O O Si O Si O O O O O O O O Si O O O O Si Si O Si Si Si Si O O O O O O O O O Si O O O Si Si O O O Si O Si Si Si Si O O Si O O O O O O O Si Si O O Si Si O Si O O O O O O O Hf O O O O O O Hf Hf Hf Hf Hf Hf Hf O O Hf Hf Hf Hf Hf Hf Hf Hf Hf Hf O O O O O Hf O O O Hf O O Hf O O O O O O O O O O O O O Hf O O Hf O O O O O Hf O O O O O O Sm O Ta Ta O Sm O O O O Sm O O Sm O O O Sm O O Sm", "tags": "0000011001100101111111111000100010000001101111100111010010010100111111102211121211121211122221211111122122122111212211122212221222112222111221121111111111111111111111", "positions_angstrom": [[9.438, 1.567, 7.584], [3.667, 6.087, 7.743], [10.252, 8.343, 5.963], [7.912, 2.169, 7.737], [0.241, 3.894, 8.865], [0.617, 9.461, 11.108], [7.782, 9.116, 15.829], [0.986, 3.529, 7.492], [6.335, 0.138, 7.498], [7.331, 4.85, 10.712], [5.282, 10.316, 11.145], [3.45, 8.221, 9.267], [4.907, 9.695, 5.606], [8.936, 2.583, 10.838], [9.073, 8.654, 8.463], [2.437, 3.195, 13.149], [2.443, 2.045, 11.99], [6.288, 2.104, 11.969], [1.409, 5.914, 10.348], [5.43, 8.751, 14.534], [2.23, 0.652, 12.775], [6.515, 6.271, 10.708], [6.866, 2.605, 13.386], [1.24, 8.813, 12.496], [0.081, 5.222, 9.818], [6.342, 1.71, 7.853], [2.511, 9.424, 8.676], [1.383, 8.343, 6.167], [7.55, 1.046, 18.588], [2.467, 2.821, 7.614], [5.47, 8.047, 7.547], [5.261, 2.635, 7.037], [8.033, 3.718, 13.013], [9.355, 0.16, 6.803], [1.267, 4.969, 6.818], [10.402, 2.577, 6.728], [9.43, 6.233, 9.203], [3.481, 10.419, 6.018], [10.253, 1.352, 8.978], [1.701, 9.941, 9.988], [5.454, 6.306, 9.492], [2.72, 5.62, 6.497], [5.104, 3.428, 15.675], [9.878, 4.888, 11.35], [5.852, 1.822, 9.409], [5.78, 6.695, 12.041], [2.302, 4.031, 14.508], [7.583, 8.795, 6.218], [6.082, 9.27, 6.683], [5.302, 1.39, 10.883], [6.136, 8.761, 15.952], [9.009, 7.68, 9.705], [2.229, 6.995, 5.733], [10.168, 8.177, 10.749], [9.071, 9.065, 6.874], [2.196, 9.582, 5.448], [0.943, 3.687, 15.486], [1.453, 8.596, 7.773], [3.56, 4.339, 5.83], [7.564, 7.546, 10.402], [3.37, 10.364, 7.659], [10.293, 9.15, 14.837], [4.518, 7.212, 8.556], [3.714, 2.834, 6.517], [5.664, 3.374, 14.166], [5.725, 10.069, 16.798], [0.553, 2.182, 16.18], [8.478, 4.003, 11.493], [3.54, 3.834, 15.513], [10.253, 1.686, 10.558], [3.794, 2.041, 11.119], [3.457, 1.497, 5.587], [0.338, 9.875, 22.525], [3.842, 2.101, 22.734], [0.302, 8.557, 18.931], [0.374, 3.595, 18.865], [5.516, 8.76, 20.846], [7.34, 0.629, 24.114], [5.626, 3.586, 20.832], [7.336, 9.875, 22.527], [3.689, 3.605, 18.928], [3.954, 6.384, 18.905], [2.061, 3.508, 20.92], [5.588, 7.036, 24.545], [7.331, 4.862, 20.415], [3.84, 0.627, 24.113], [9.178, 2.229, 19.139], [7.363, 10.219, 20.393], [2.252, 7.565, 18.94], [2.089, 8.466, 23.01], [9.089, 3.219, 23.03], [9.087, 4.593, 24.499], [2.09, 1.779, 24.549], [9.015, 7.582, 19.083], [5.589, 8.466, 23.01], [0.363, 10.066, 20.421], [2.061, 2.232, 19.205], [7.224, 5.942, 16.771], [5.568, 7.547, 19.22], [3.847, 4.931, 20.382], [3.842, 10.192, 20.42], [7.338, 5.886, 24.124], [3.838, 5.886, 24.124], [1.881, 6.018, 20.237], [9.088, 7.035, 24.545], [5.587, 9.84, 24.477], [5.637, 0.762, 20.497], [2.087, 4.593, 24.499], [5.59, 3.218, 23.03], [0.353, 0.993, 18.98], [7.549, 6.642, 14.967], [3.728, 1.045, 18.811], [0.338, 5.885, 24.123], [1.749, 6.96, 17.176], [3.837, 4.626, 22.545], [0.34, 0.629, 24.113], [9.064, 0.782, 20.649], [9.24, 6.009, 20.304], [9.096, 8.734, 20.872], [0.338, 4.627, 22.543], [5.588, 4.594, 24.498], [7.339, 4.628, 22.544], [2.14, 8.758, 20.813], [0.339, 2.104, 22.734], [9.092, 9.838, 24.478], [2.088, 7.035, 24.543], [5.967, 4.474, 16.54], [3.839, 7.349, 22.728], [0.338, 7.349, 22.726], [9.089, 8.465, 23.01], [9.57, 2.133, 16.864], [9.106, 3.477, 20.894], [2.091, 3.218, 23.03], [9.09, 1.778, 24.552], [7.338, 7.349, 22.727], [7.341, 2.104, 22.735], [7.437, 1.463, 14.338], [8.095, 8.74, 12.903], [0.35, 4.751, 20.493], [5.592, 1.778, 24.552], [2.09, 9.84, 24.478], [7.194, 6.286, 18.817], [5.63, 6.07, 20.685], [3.834, 9.874, 22.525], [0.54, 1.233, 14.855], [5.953, 8.767, 12.46], [7.557, 3.639, 18.84], [1.266, 10.139, 14.134], [8.751, 8.04, 14.416], [7.383, 8.794, 18.943], [0.477, 5.946, 15.975], [5.257, 2.038, 16.52], [3.818, 8.954, 18.713], [1.972, 5.56, 14.133], [9.205, 6.506, 17.207], [3.708, 0.302, 16.813], [10.038, 6.662, 14.035], [1.145, 2.358, 11.051], [5.613, 2.378, 18.952], [10.176, 0.254, 11.377], [2.113, 0.791, 20.705], [1.882, 1.81, 17.043], [7.6, 0.84, 16.339], [2.56, 9.711, 15.286], [5.897, 7.474, 16.953], [0.959, 6.484, 12.389]]}, "structure_after_r2SCAN": {"cell_angstrom": [10.5, 10.5, 30.0], "elements": "Si O O O O Si O Si O O O O O O O O Si O O O O Si Si O Si Si Si Si O O O O O O O O O Si O O O Si Si O O O Si O Si Si Si Si O O Si O O O O O O O Si Si O O Si Si O Si O O O O O O O Hf O O O O O O Hf Hf Hf Hf Hf Hf Hf O O Hf Hf Hf Hf Hf Hf Hf Hf Hf Hf O O O O O Hf O O O Hf O O Hf O O O O O O O O O O O O O Hf O O Hf O O O O O Hf O O O O O O Sm O Ta Ta O Sm O O O O Sm O O Sm O O O Sm O O Sm", "tags": "0000011001100101111111111000100010000001101111100111010010010100111111102211121211121211122221211111122122122111212211122212221222112222111221121111111111111111111111", "positions_angstrom": [[9.438, 1.567, 7.584], [3.667, 6.087, 7.743], [10.252, 8.343, 5.963], [7.912, 2.169, 7.737], [0.241, 3.894, 8.865], [0.617, 9.556, 11.099], [7.862, 9.276, 15.768], [0.986, 3.529, 7.492], [6.335, 0.138, 7.498], [7.364, 4.915, 10.728], [5.302, 10.5, 11.213], [3.45, 8.221, 9.267], [4.907, 9.695, 5.606], [8.938, 2.656, 10.776], [9.073, 8.654, 8.463], [2.485, 3.588, 12.94], [2.45, 2.278, 11.944], [6.244, 2.369, 11.95], [1.46, 5.956, 10.263], [5.489, 8.863, 14.537], [2.224, 0.983, 12.876], [6.518, 6.31, 10.718], [6.938, 2.791, 13.341], [1.297, 9.013, 12.491], [0.123, 5.252, 9.797], [6.342, 1.71, 7.853], [2.511, 9.424, 8.676], [1.383, 8.343, 6.167], [7.685, 1.818, 18.539], [2.467, 2.821, 7.614], [5.47, 8.047, 7.547], [5.261, 2.635, 7.037], [8.196, 3.786, 12.988], [9.355, 0.16, 6.803], [1.267, 4.969, 6.818], [10.402, 2.577, 6.728], [9.43, 6.233, 9.203], [3.481, 10.419, 6.018], [10.253, 1.352, 8.978], [1.709, 9.992, 9.968], [5.47, 6.329, 9.492], [2.72, 5.62, 6.497], [5.263, 3.76, 15.614], [9.948, 4.942, 11.328], [5.87, 1.877, 9.401], [5.758, 6.735, 12.034], [2.452, 4.297, 14.388], [7.583, 8.795, 6.218], [6.082, 9.27, 6.683], [5.301, 1.556, 10.89], [6.223, 8.978, 15.928], [9.037, 7.69, 9.716], [2.229, 6.995, 5.733], [10.202, 8.244, 10.737], [9.071, 9.065, 6.874], [2.196, 9.582, 5.448], [1.059, 3.918, 15.251], [1.453, 8.596, 7.773], [3.56, 4.339, 5.83], [7.586, 7.583, 10.42], [3.37, 10.364, 7.659], [10.38, 9.262, 14.866], [4.518, 7.212, 8.556], [3.714, 2.834, 6.517], [5.912, 3.748, 14.156], [5.836, 10.329, 16.724], [0.622, 2.537, 16.09], [8.548, 4.083, 11.456], [3.66, 3.901, 15.375], [10.259, 1.765, 10.534], [3.786, 2.196, 11.058], [3.457, 1.497, 5.587], [0.48, 10.644, 22.456], [3.984, 2.871, 22.664], [0.443, 9.35, 18.864], [0.528, 4.413, 18.683], [5.677, 9.517, 20.765], [7.483, 1.398, 24.045], [5.813, 4.345, 20.719], [7.479, 10.644, 22.458], [3.75, 4.377, 18.841], [4.069, 7.139, 18.916], [2.171, 4.229, 20.842], [5.731, 7.805, 24.476], [7.483, 5.632, 20.388], [3.982, 1.397, 24.044], [9.313, 2.972, 19.022], [7.498, 10.966, 20.315], [2.357, 8.295, 18.944], [2.231, 9.236, 22.941], [9.232, 3.989, 22.96], [9.23, 5.363, 24.43], [2.233, 2.548, 24.48], [9.17, 8.319, 18.991], [5.732, 9.235, 22.94], [0.476, 10.825, 20.372], [2.202, 2.949, 19.099], [7.366, 6.175, 17.029], [5.705, 8.262, 19.167], [3.961, 5.67, 20.326], [3.985, 10.953, 20.352], [7.481, 6.655, 24.055], [3.981, 6.655, 24.055], [2.015, 6.76, 20.247], [9.231, 7.804, 24.476], [5.73, 10.609, 24.408], [5.766, 1.513, 20.413], [2.229, 5.363, 24.429], [5.733, 3.987, 22.961], [0.454, 1.783, 18.968], [7.724, 6.628, 15.149], [3.856, 1.777, 18.72], [0.481, 6.654, 24.054], [1.832, 7.552, 17.252], [3.98, 5.395, 22.476], [0.482, 1.398, 24.044], [9.178, 1.552, 20.587], [9.436, 6.782, 20.268], [9.22, 9.493, 20.8], [0.48, 5.396, 22.474], [5.731, 5.363, 24.429], [7.482, 5.397, 22.474], [2.264, 9.515, 20.773], [0.482, 2.873, 22.665], [9.234, 10.608, 24.409], [2.23, 7.804, 24.474], [5.903, 4.838, 16.627], [3.982, 8.119, 22.659], [0.48, 8.118, 22.657], [9.232, 9.234, 22.941], [9.67, 2.72, 16.812], [9.223, 4.228, 20.778], [2.233, 3.987, 22.961], [9.232, 2.547, 24.482], [7.481, 8.118, 22.658], [7.484, 2.873, 22.666], [7.424, 1.571, 14.238], [8.283, 8.595, 12.948], [0.489, 5.483, 20.408], [5.734, 2.548, 24.483], [2.233, 10.61, 24.409], [7.377, 7.076, 18.914], [5.752, 6.819, 20.658], [3.977, 10.643, 22.456], [0.445, 1.385, 14.956], [6.1, 8.863, 12.441], [7.786, 4.589, 18.587], [1.264, 10.347, 14.152], [8.889, 8.023, 14.53], [7.566, 9.577, 18.807], [0.684, 6.144, 16.223], [5.5, 2.357, 16.415], [3.914, 9.684, 18.656], [2.28, 5.876, 14.207], [9.343, 7.067, 17.254], [3.809, 0.723, 16.746], [10.238, 6.716, 14.163], [1.136, 2.473, 11.002], [5.733, 3.141, 18.746], [10.183, 0.35, 11.38], [2.253, 1.542, 20.621], [1.937, 2.272, 16.998], [7.769, 1.071, 16.309], [2.599, 9.991, 15.27], [6.021, 7.759, 16.999], [1.148, 6.609, 12.391]]}, "notes_on_the_results": {"known_limit": "Where our DFT code holds a lanthanide's 4f shell in the core, it uses pslibrary's PAW files with an added f projector. That projector was set by agreement with VASP, so a repeat in VASP isn't wholly independent. "}, "run_times": ["melt and quench of 2 cells with the learned potential PET-MAD, 64 runs (166 atoms): 3,091 to 5,809 s each on 4 vCPUs (AMD EPYC, Intel Xeon).", "r²SCAN relaxation in our DFT code, 128 runs (166 atoms): 147 to 1,119 s each on 16 vCPUs (AMD EPYC, Intel Xeon).", "HSE06 single point in our DFT code, 4 runs (166 atoms): 480 to 665 s each on 16 vCPUs (AMD EPYC)."]}